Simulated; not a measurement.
{"formula": "La2Mg5Zn12", "space_group": "R-3m", "property": "Bader charges", "method": {"name": "r²SCAN, with Bader's analysis of the density", "program": "our DFT code", "known_error": "In our tests on over 100 crystals, our DFT code's and VASP's mean charges of an element differed by 0.01 e in the median, and by about 0.3 e at most, in perchlorates, where our DFT code's match a calculation with all the electrons."}, "notes": ["Sites are numbered by element in the order of the structure's list, and are given only where an element's atoms differ by 0.05 e or more.", "A Bader charge is not an oxidation state: in a salt it's usually smaller, and in an alloy it also counts how the atoms share the space.", "Our own script averages the atoms' charges, and gives any maximum of the density on a bond between two like atoms of a non-metal or metalloid to those atoms.", "Electrons between the atoms, as in an electride, count as an atom's unless the density has a maximum there."], "structure": {"cell": {"a": 9.309, "c": 13.789}, "sites": [["La", "6c", 0, 0, 0.3431], ["Mg", "6c", 0, 0, 0.0998], ["Mg", "9d", 0.5, 0, 0.5], ["Zn", "18f", 0.2891, 0, 0], ["Zn", "18h", 0.16, 0.84, 0.4863]], "relaxed_in": "r²SCAN", "starting_structure": "a calculated one from the Alexandria database"}, "values": {"mean_charges_e": {"La": 1.37, "Mg": 1.43, "Zn": -0.82}, "charges_of_unlike_sites_e": {"Mg1": 1.34, "Mg2": 1.49, "Zn1": -0.78, "Zn2": -0.86}, "mean_basin_volumes_Å3": {"La": 24.0, "Mg": 6.8, "Zn": 21.9}, "electrons_outside_the_atoms_per_formula_unit": 0.05}, "ground_state": {"method": "r²SCAN", "program": "our DFT code", "energy_above_hull_meV_per_atom": 32, "magnetic_order": "none"}, "notes_on_the_results": {"notes": ["The density has maxima away from the nuclei, whose 0.05 electrons per formula unit belong to no atom."]}, "run_times": {"this_property": ["Our DFT code, r²SCAN single point with Bader charges (19 atoms, 7×7×7 k-mesh): 21 s on 16 vCPUs (AMD EPYC)."]}}